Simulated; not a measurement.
{"formula": "TaVMn4", "space_group": "F-43m", "property": "Bader charges", "method": {"name": "r²SCAN, with Bader's analysis of the density", "program": "our DFT code", "known_error": "In our tests on over 100 crystals, our DFT code's and VASP's mean charges of an element differed by 0.01 e in the median, and by about 0.3 e at most, in perchlorates, where our DFT code's match a calculation with all the electrons."}, "notes": ["A Bader charge is not an oxidation state: in a salt it's usually smaller, and in an alloy it also counts how the atoms share the space.", "Our own script averages the atoms' charges, and gives any maximum of the density on a bond between two like atoms of a non-metal or metalloid to those atoms.", "Electrons between the atoms, as in an electride, count as an atom's unless the density has a maximum there.", "The values leave out spin–orbit coupling.", "The remaining notes are on the crystal's structure and ground state.", "r²SCAN can give a metal moments that are too large, or that the real one lacks, and can choose the wrong order."], "caution": "The crystal's structure or ground state is in some doubt; see the notes after the results.", "values": {"mean_charges_e": {"Ta": 0.66, "V": 0.83, "Mn": -0.37}, "mean_basin_volumes_Å3": {"Ta": 16.4, "V": 11.8, "Mn": 13.2}}, "structure": {"cell": {"a": 6.872}, "sites": [["Ta", "4a", 0, 0, 0], ["V", "4c", 0.25, 0.25, 0.25], ["Mn", "16e", 0.624, 0.624, 0.624]], "relaxed_in": "r²SCAN", "starting_structure": "a calculated one from the Alexandria database"}, "ground_state": {"method": "r²SCAN", "program": "our DFT code", "energy_above_hull_meV_per_atom": 148, "magnetic_order": "antiferromagnetic"}, "notes_on_the_results": {"notes": ["The remaining notes are on the crystal's structure and ground state.", "In its magnetic order, a distortion strains the crystal by up to 0.3% and shifts atoms by up to 0.04 Å, which is averaged out in the structure that is given."]}, "run_times": {"this_property": ["Our DFT code, r²SCAN single point with Bader charges (12 atoms, 490 k-points, spin-polarised): 41 s on 16 vCPUs (AMD EPYC)."]}}